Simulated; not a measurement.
{"molecule": "SiH(SiH3)2", "what": "The cross section and rate for the ionisation of hydridobis(silyl)silicon by electrons, with its polarisability, in the gas", "formula": "H7Si3", "ligands": {"SiH3": "silyl"}, "about": "Each species is calculated as one molecule in vacuum, in its lowest form found. Molecules are chosen to fill series, and some have never been made.", "series": ["The ions of SiHX2, in the gas", "The ions of SiHₙ(SiH3)2, in the gas", "The ions of SiH₃₋ₙ(SiH3)ₙ, in the gas", "The ions of SiH(SiH3)ₙ, in the gas"], "method": {"structure": "The lowest form found of the neutral, a doublet, from starts that the learned potential OrbMol-v2 proposed. It was relaxed in ωB97X-D3(BJ), in PySCF.", "cross_section": "The binary-encounter-Bethe (BEB) model of Kim and Rudd (Phys. Rev. A 50, 3954), a formula with no fitted constant, on the binding and kinetic energies of Hartree–Fock orbitals from PySCF 2.15.1. Those are in def2-TZVP. The level with the largest share (96%) of the orbital that ωB97X-D3(BJ)'s ion lacks is moved to ωB97M-V's vertical ionisation energy, as is any that lies above that, and the others keep Hartree–Fock's energies, which are often too deep. The rates depend strongly on those levels, so they're rougher than the peak. It's the total over all the ions that a collision gives, but leaves out excitation followed by autoionisation. Orbitals of like energies are listed together. Atoms beyond Ne have that basis uncontracted, and SBKJC core potentials, after Huo and Kim (Chem. Phys. Lett. 319, 576). Ionisation from those cores is left out.", "on_G₀W₀'s_levels": "The same sum, on ωB97X-D3(BJ)'s orbitals in that basis, with their binding energies from PySCF's G₀W₀ (density-fitted, by analytic continuation), and with no level moved. Each estimates a band of the photoelectron spectrum, without spin–orbit coupling, though beyond about 20 eV a real band often breaks up into satellites. Levels that DFT puts deeper than 40 eV only keep DFT's energies, and are marked so. A level's make-up is Löwdin's, in the free atoms' orbitals. Each spin has levels of its own, which only roughly stand for the ion's multiplets.", "dipole_and_polarisability": "ωB97M-V without its VV10 term, in PySCF, with all electrons in x2c-TZVPPall and diffuse functions. The polarisability is the electronic part alone, from the dipole in small static fields."}, "checks_against_measurements": ["On 13 measured peak cross sections of main-group molecules (etchants, CO2 and halides of Si, Ga, Ge and Sn), BEB on Hartree–Fock's levels is off by a mean of 1.54 Å² (20.6%), and it misses the limits that were set beforehand (20% in values, 50% in their differences, and 85% of those with the right sign). Its mean signed error is -9.8%, and its largest is 3.71 Å². Its differences between related molecules are 38% off, and 10 of the 11 that are clearly not zero have the right sign. On those 13, BEB on G₀W₀'s levels is off by 22.7%, and misses the limits too. On 7 more (alcohols, oxides of nitrogen and C2H2), which are too few to judge, the two are off by 12.5% and 20.6%, or 16.1% and 19.5% with a rough value for SiMe4.", "The rates, and the cross sections away from the peak, aren't checked.", "On 240 measured photoelectron bands up to 20 eV, of 50 small closed-shell molecules with no metal (matched in order), G₀W₀ is off by a mean of 0.24 eV (1.6%) and at most 1.0 eV, which passes the limit of 3% that was set beforehand. On 58 measured first bands of closed shells, many with heavy atoms, G₀W₀ is off by a mean of 0.15 eV (1.3%) and at most 0.5 eV, which passes the limit of 3% that was set beforehand. Radicals' aren't checked.", "On 16 measured polarisabilities (of hydrides, halides, three metallocenes and OsO4), ωB97M-V is off by a mean of 0.31 Å³ (3.6%), which passes the limit of 6% that was set beforehand, as do its trends. It had no case like this one, so this counts as unchecked."], "vertical_ionisation_energy_eV": {"ωB97M-V": 7.88, "PBE0-D3(BJ)": 8.05, "r²SCAN-D4": 8.15, "B2GP-PLYP-D3(BJ)": 7.93, "CCSD(T)": 8.0}, "Hartree–Fock_orbitals_[binding_eV,kinetic_eV,electrons]": [[8.7, 12.3, 1, "moved to the ionisation energy"], [10.7, 14.0, 2], [12.1, 14.7, 2], [13.2, 14.5, 5], [13.6, 13.6, 3], [16.7, 10.9, 1], [17.5, 10.6, 1], [19.6, 8.8, 2], [20.5, 7.2, 1], [21.1, 6.7, 1]], "BEB_cross_section_Å²": {"8 eV": 0.0236, "10 eV": 0.419, "12 eV": 0.996, "15 eV": 2.83, "20 eV": 6.15, "30 eV": 10.4, "50 eV": 12.8, "70 eV": 12.7, "100 eV": 11.7, "200 eV": 8.49, "500 eV": 4.65, "1000 eV": 2.74}, "its_peak": {"eV": 57, "Å²": 12.9}, "BEB_rate_coefficient_for_Maxwellian_electrons_m³_per_s": {"kT = 2 eV": {"value": 6.2e-16, "with_the_methods'_highest_and_lowest_ionisation_energies": [5.5e-16, 6.2e-16]}, "kT = 3 eV": {"value": 4.1e-15, "with_the_methods'_highest_and_lowest_ionisation_energies": [3.8e-15, 4.1e-15]}, "kT = 5 eV": {"value": 2.3e-14, "with_the_methods'_highest_and_lowest_ionisation_energies": [2.2e-14, 2.3e-14]}, "kT = 10 eV": {"value": 1.1e-13, "with_the_methods'_highest_and_lowest_ionisation_energies": [1e-13, 1.1e-13]}}, "on_G₀W₀'s_levels": {"G₀W₀_levels_[binding_eV,kinetic_eV,electrons,make-up]": [[8.2, 12.5, 1, "83% Si 3p"], [10.2, 14.0, 1, "79% Si 3p"], [10.5, 14.0, 1, "79% Si 3p"], [11.6, 14.9, 2, "50% Si 3p, 44% H 1s"], [12.7, 14.4, 5, "57% H 1s, 40% Si 3p"], [13.0, 13.4, 3, "51% H 1s, 45% Si 3p"], [15.6, 10.8, 1, "40% H 1s, 36% Si 3s"], [16.1, 10.7, 1, "40% H 1s, 38% Si 3s"], [18.0, 8.7, 2, "49% Si 3s, 39% H 1s"], [18.7, 6.8, 2, "66% Si 3s, 27% H 1s"]], "BEB_cross_section_Å²": {"10 eV": 0.311, "12 eV": 0.993, "15 eV": 3.22, "20 eV": 6.95, "30 eV": 11.5, "50 eV": 13.9, "70 eV": 13.7, "100 eV": 12.5, "200 eV": 9.01, "500 eV": 4.91, "1000 eV": 2.88}, "its_peak": {"eV": 56, "Å²": 13.9}, "BEB_rate_coefficient_for_Maxwellian_electrons_m³_per_s": {"kT = 2 eV": 6.1e-16, "kT = 3 eV": 4.3e-15, "kT = 5 eV": 2.5e-14, "kT = 10 eV": 1.2e-13}, "agreement": "Its first level, at 8.23 eV, is 4% above ωB97M-V's vertical ionisation energy. Its peak is 8% above that on Hartree–Fock's levels, and its rate at kT = 3 eV is 6% above theirs."}, "in_ωB97M-V": {"dipole_moment_D": 0.08, "mean_polarisability_Å³": 14.4}, "atoms_in_ωB97X-D3(BJ)_Å": "Si 0.000 0.000 0.000; H -0.438 0.886 1.112; Si -1.053 0.474 -2.004; H -2.524 0.354 -1.849; H -0.590 -0.500 -3.024; H -0.742 1.845 -2.485; Si 2.294 -0.287 -0.081; H 3.005 0.994 -0.334; H 2.784 -0.850 1.201; H 2.614 -1.229 -1.182", "run_times": ["ωB97X-D3(BJ) relaxations of a neutral species, with its vibrations, and its single points in four functionals and with spin–orbit coupling, and its ions at that structure, its Hartree–Fock orbitals and its dipole in small fields, in PySCF (10 atoms): 681 s on 4 vCPUs (AMD EPYC).", "ωB97X-D3(BJ) single points of a neutral and its cation, with the neutral's Hartree–Fock orbitals and G0W0 levels, in PySCF (10 atoms): 33 s on 4 vCPUs (AMD EPYC)."]}